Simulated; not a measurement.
{"material": "amorphous Si₅₃Al₄₇ oxynitride with 25% N", "nominal_atomic_percent": {"Al": 18.3, "N": 15.27, "O": 45.8, "Si": 20.63}, "how_its_cells_were_made": "The learned potential PET-MAD-S 1.6 cooled 6 melts of about 101 atoms (starting temperature 3600 to 4300 K) at 80 to 94 K/ps, with its pressure corrected to DFT's, to 45% of their starting temperature, and then to 300 K in a few ps. VASP, in r²SCAN+rVV10 without spin, then relaxed each glass's atoms and volume at 0 K. Springs kept the hot anions from pairing. So fast a quench leaves more disorder than a real glass has, and the composition may really crystallise or unmix.", "cell": "Number 6 of 6. One cell's values scatter about the glass's.", "atoms_in_the_cell": {"Al": 18, "N": 16, "O": 45, "Si": 21}, "structure": {"method": "A learned potential's quench, last relaxed in r²SCAN+rVV10 by our DFT code.", "cubic_cell_side_angstrom": 10.71, "positions_angstrom": {"Al": [[0.49, 5.47, 8.1], [9.29, 6.78, 9.54], [3.15, 1.23, 7.54], [5.92, 0.13, 8.19], [8.11, 4.12, 8.02], [5.05, 5.26, 1.7], [4.58, 2.26, 5.38], [2.78, 4.35, 7.46], [7.11, 8.31, 8.0], [9.58, 5.04, 3.72], [5.31, 4.06, 7.78], [9.58, 2.07, 10.05], [1.75, 3.57, 10.32], [6.95, 8.79, 5.35], [4.63, 9.94, 5.56], [9.01, 6.29, 6.17], [1.13, 10.62, 6.47], [6.61, 4.74, 5.14]], "N": [[6.21, 6.52, 2.45], [9.6, 0.19, 10.15], [3.03, 2.39, 4.42], [7.8, 6.48, 10.68], [1.29, 1.28, 7.62], [2.0, 4.91, 9.14], [7.79, 9.89, 4.23], [5.89, 7.18, 8.66], [4.2, 5.44, 7.5], [4.01, 2.87, 7.09], [4.26, 0.43, 8.74], [6.57, 4.33, 9.27], [9.29, 5.63, 7.94], [9.26, 2.59, 7.83], [3.07, 0.08, 5.94], [5.61, 0.75, 5.07]], "O": [[0.76, 4.22, 0.9], [4.63, 1.99, 2.36], [7.88, 7.66, 6.36], [7.25, 1.62, 3.0], [2.76, 10.64, 3.18], [1.9, 2.35, 2.12], [3.74, 6.82, 3.13], [0.78, 0.54, 4.86], [8.17, 2.81, 10.62], [3.1, 7.39, 9.21], [5.61, 6.12, 5.0], [8.24, 1.55, 5.45], [10.32, 1.92, 1.13], [8.29, 8.23, 2.08], [6.8, 4.13, 6.77], [0.93, 3.94, 7.09], [2.45, 6.3, 0.78], [6.07, 9.46, 6.83], [5.65, 1.92, 10.48], [5.82, 3.44, 4.21], [1.09, 7.01, 2.78], [1.03, 9.06, 7.2], [2.89, 8.67, 1.57], [9.02, 10.64, 7.48], [3.74, 0.22, 0.69], [5.35, 8.56, 4.48], [6.89, 1.5, 7.75], [5.03, 5.74, 0.07], [0.33, 2.86, 9.47], [3.72, 4.34, 2.37], [3.08, 2.48, 10.2], [10.46, 3.62, 3.32], [3.65, 8.06, 6.87], [1.44, 6.47, 7.02], [6.31, 3.75, 1.49], [1.81, 8.02, 5.0], [0.38, 6.75, 9.68], [10.13, 8.68, 3.98], [9.49, 10.49, 2.22], [8.87, 5.72, 2.34], [1.14, 10.44, 1.02], [8.33, 5.08, 5.0], [10.37, 6.31, 4.88], [8.92, 8.36, 8.79], [7.14, 9.87, 9.09]], "Si": [[4.25, 7.0, 8.07], [2.0, 7.92, 6.63], [0.52, 7.55, 4.18], [8.34, 1.38, 7.05], [7.18, 0.76, 4.43], [6.33, 6.04, 9.87], [8.9, 9.31, 3.12], [0.32, 2.58, 7.81], [6.03, 2.64, 2.75], [6.64, 3.18, 10.59], [7.77, 6.72, 1.71], [2.05, 6.4, 9.94], [5.24, 7.05, 3.75], [3.29, 2.85, 2.82], [4.14, 1.25, 10.21], [10.35, 0.25, 0.98], [8.81, 10.0, 9.0], [2.34, 0.82, 4.5], [2.55, 7.21, 2.09], [0.45, 3.11, 1.99], [2.64, 10.25, 1.63]]}}, "density": {"method": "The volume that VASP's r²SCAN+rVV10 gave after the learned potential's quench.", "known_error": "It was 4% from the measured density (root mean square) in 45 oxide glasses and dense films.", "g_per_cm3": 2.73}, "thermal_conductivity": {"method": "Calculated by the harmonic theory of Allen and Feldman, in r²SCAN+rVV10 without spin, by our plane-wave PAW DFT code. That relaxed the cell's atoms again at its volume, to 0.003 eV/Å, and found its force constants by perturbation theory, at 500 eV and Γ. They were interpolated to 4×4×4 wavevectors, with the long-ranged forces of the Born charges. A mode's diffusivity sums its couplings to the others by the heat flux, and we gave that sum's delta function a Gaussian's standard deviation of 1.6 meV, which is four spacings of the lower half of the modes. The modes have Bose–Einstein statistics, and the structure is frozen at every temperature. Anharmonicity, the long free paths of sound waves, any electrons' heat and a film's interfaces are left out.", "known_error": "It usually reads low, and it failed its check on films. For about 55 bulk oxide glasses at room temperature, it gave a median 0.8 of the measured value, and 0.65 to 1.1 for eight in ten. About a quarter of those were measured as diffusivities, which we multiplied by our own heat capacities. For 19 oxide and nitride films the median was 0.8 too, but that range was 0.5 to 1.6, and it predicted the changes between one laboratory's films no better than assuming none. In–Zn and In–Ga–Zn oxides read 0.45 to 0.75, and no oxide of Hf or Zr could be checked. Other temperatures are nearly unchecked, and the cold values can be much lower still, as Si₃N₄'s was at 100 K.", "at_300_k_w_per_m_k": 1.12, "along_x_y_and_z_at_300_k_w_per_m_k": [1.21, 1.07, 1.09], "by_temperature_w_per_m_k": {"100 K": 0.466, "150 K": 0.708, "200 K": 0.888, "250 K": 1.02, "300 K": 1.12, "400 K": 1.25, "500 K": 1.33, "600 K": 1.38}}, "dielectric_response": {"method": "Perturbation theory in r²SCAN+rVV10 by our DFT code, on a shifted 2×2×2 mesh, with the ions' part from the harmonic modes at Γ. One soft mode can dominate that part in a cell.", "known_error": "These weren't themselves checked against measurements. In 356 oxide cells both constants were a median 2% above those of a method in VASP, whose static constant erred by about 25% against measured oxides. That one was 1.6 to 1.8 times too high for five of nine films with much La or Zr, and only 0.4 to 0.6 of the four highest measured constants, those of Nb₂O₅, SrTa₂O₆, LaLuO₃ and a bismuth borate.", "electronic_dielectric_constant": 2.84, "static_dielectric_constant": 6.72, "mean_born_charges_e": {"Al": 2.65, "N": -2.13, "O": -1.81, "Si": 3.23}}, "run_times": ["r²SCAN+rVV10 relaxation, perturbation theory with a field and Allen–Feldman sums in our DFT code (100 atoms): 386 s on 16 vCPUs (AMD EPYC)."]}